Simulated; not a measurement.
{"formula": "Rb3AgCu2Br8", "space_group": "P-3m1", "property": "magnetic ground state among collinear orders", "method": {"name": "r²SCAN+rVV10", "program": "dft", "known_error": "On oxides and halides that come out as metals without a U in our tests, it told rightly whether a magnet has a net moment or is an antiferromagnet in 25 of 44, and gave moments to 32 of 38 that have no magnetic order. Its competing phases and elements may have used any of our builds. Put on one zero, their energies agreed within 0.13 meV per atom in nine of ten, but about one magnetic run in fifty ended in another state."}, "notes": ["The moments are spins alone, and a site's is that within a sphere whose radius is about 0.4 of its atom's shortest bond.", "A label such as Br1 counts that element's sites, in the structure's order.", "r²SCAN binds monovalent Cu in halides too weakly against divalent Cu and the metal, by 0.3 to 0.5 eV for each Cu atom in our tests against measurement. So it makes the real CuCl, CuBr and CuI unstable, and halides with less Cu too stable.", "Without a U, r²SCAN+rVV10 can turn an insulating oxide or halide with moments into a metal.", "r²SCAN+rVV10 can give a metal moments that are too large, or that the real one lacks, and can choose the wrong order."], "caution": "Some of these results are doubtful; see the notes after them.", "values": {"magnetic_order": "antiferromagnetic", "kind_of_order_is_decided_in_this_method": true, "net_moment_μB_per_formula_unit": 0.0, "site_moments_μB": {"Cu": [0.34, -0.34], "Br1": [0.04, -0.04], "Br2": [0.06, -0.06]}, "list_of_orders": [{"order": "the ground state's order (spins opposed in all of the Cu–Cu pairs at 5.64 Å and all at 7.17 Å)", "energy_meV_per_magnetic_atom": -22}, {"order": "no moments", "energy_meV_per_magnetic_atom": 0}, {"order": "parallel spins (0.2 μB on Ag)", "energy_meV_per_magnetic_atom": 13.8}, {"order": "spins opposed in all of the Cu–Cu pairs at 5.64 Å and none at 7.17 Å (0.2 μB on Ag)", "energy_meV_per_magnetic_atom": 14.2}]}, "structure": {"cell": {"a": 7.298, "c": 9.563}, "sites": [["Rb", "1a", 0, 0, 0], ["Rb", "2d", "1/3", "2/3", 0.3857], ["Ag", "1b", 0, 0, 0.5], ["Cu", "2d", "1/3", "2/3", 0.8044], ["Br", "2d", "1/3", "2/3", 0.044], ["Br", "6i", 0.1663, 0.8337, 0.6828]], "relaxed_in": "r²SCAN+rVV10", "starting_structure": "a calculated one from the Alexandria database"}, "ground_state": {"method": "r²SCAN+rVV10", "program": "dft", "energy_above_hull_meV_per_atom": 43}, "notes_on_the_results": {"notes": ["By their coarse meshes of k-points, the list's energies can be several meV off.", "Spins are opposed in all of the Cu–Cu pairs at 5.63 Å and in all at 7.19 Å. The spins form alternating (001) layers, 3.7 to 5.8 Å apart.", "This is the lowest state found from ten collinear starts. The list's distances and energies, per Cu, are from rougher runs with fewer k-points, on the structure relaxed from parallel spins. With the two compared states relaxed and with the full k-points, this state lies 21 meV per Cu below the state without moments.", "The ground state's Fermi level lies about 0.2 eV below a gap of about 2.7 eV, with 2 holes between them for every 14 atoms."]}}